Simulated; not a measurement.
{"formula": "Sr2CuO2F", "space_group": "R-3m", "property": "dielectric response", "method": {"name": "r²SCAN perturbation theory, at 0 K", "program": "dft", "known_error": "In our tests against measurements, in r²SCAN, electronic permittivities under 5, in transition metals' compounds, were typically 10% off (4 crystals), and static ones under 20 were 4% off (85, mostly measured at room temperature)."}, "notes": ["Our six compounds of Cu had electronic permittivities 15 to 38% too high.", "The indices and the reflectance, at normal incidence, hold well below the gap and above the vibrations, and the polarisability is by Clausius and Mossotti's relation. A single permittivity is a mean over directions, and the single index and the reflectance follow from the mean electronic permittivity. The principal indices are listed lowest first, and the birefringence is their spread.", "Tensors have x along a and y in the plane of a and b, and a Born tensor is that of the atom at its site's listed position, with a row for each direction of the field.", "The listed frequencies are harmonic, at Γ and transverse, with each degenerate set given once. Stability away from Γ wasn't calculated.", "The remaining notes are on the crystal's structure and ground state.", "r²SCAN binds monovalent Cu in oxides too weakly against divalent Cu and the metal, by about 0.1 eV for each Cu atom in our test against measurement. So it makes Cu₂O unstable against CuO and Cu, though the real one is stable.", "r²SCAN puts Cu's and Ag's filled d levels too high, so such a compound's gap is typically 0.8 to 1.5 eV too narrow, and can close."], "structure": {"cell": {"a": 3.944, "c": 24.417}, "sites": [["Sr", "6c", 0, 0, 0.2318], ["Cu", "3a", 0, 0, 0], ["O", "6c", 0, 0, 0.0736], ["F", "3b", 0, 0, 0.5]], "relaxed_in": "r²SCAN", "starting_structure": "a calculated one from the Open Quantum Materials Database"}, "values": {"static_permittivity": 9.46, "electronic_permittivity": 3.39, "ionic_permittivity": 6.07, "refractive_index": 1.84, "principal_refractive_indices": [1.739, 1.892, 1.892], "birefringence": 0.153, "reflectance_below_the_gap": 0.088, "electronic_polarisability_Å3_per_formula_unit": 11.6, "static_permittivity_tensor": [[9.56, 0, 0], [0, 9.56, 0], [0, 0, 9.26]], "electronic_permittivity_tensor": [[3.58, 0, 0], [0, 3.58, 0], [0, 0, 3.02]], "born_charges_e": [{"site": "Sr", "mean": 2.45, "tensor": [[2.6, 0, 0], [0, 2.6, 0], [0, 0, 2.16]]}, {"site": "Cu", "mean": 0.08, "tensor": [[-0.5, 0, 0], [0, -0.5, 0], [0, 0, 1.23]]}, {"site": "O", "mean": -1.78, "tensor": [[-1.68, 0, 0], [0, -1.68, 0], [0, 0, -1.98]]}, {"site": "F", "mean": -1.42, "tensor": [[-1.34, 0, 0], [0, -1.34, 0], [0, 0, -1.59]]}], "infrared_active_frequencies_cm-1": [133, 137, 152, 230, 375, 644], "permittivity_that_each_adds": [1.69, 1.41, 1.65, 0.29, 0.89, 0.14], "other_optical_frequencies_cm-1": [63, 147, 348, 624], "highest_polar_longitudinal_frequency_cm-1": 694}, "ground_state": {"method": "r²SCAN", "program": "dft", "energy_above_hull_meV_per_atom": 92, "magnetic_order": "none"}, "notes_on_the_results": {"notes": ["Of the 6.07 that the ions add to the mean permittivity, 1.69 comes from the vibration at 133 cm⁻¹ (kinetic energy 62% Cu and 30% Sr), 1.65 from that at 152 cm⁻¹ (39% Sr, 36% Cu and 18% O) and 1.41 from that at 137 cm⁻¹ (85% F and 15% Cu). The polar vibrations' mean frequency, weighted by what each adds and taken over inverse squares, is 155 cm⁻¹.", "The lowest optical vibration's kinetic energy is 86% Sr and 14% O, and the highest one's 70% O and 29% Cu.", "The structure's symmetry forbids piezoelectricity."]}, "run_times": {"this_property": ["r²SCAN DFPT Γ-point phonons, permittivity and Born charges with their ground state (6 atoms, 196 k-points, further k-points of its own for the field's response): 24 s on 16 vCPUs (Intel Xeon)."]}}